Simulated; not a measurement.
{"formula": "Ti3Pt2Ga", "space_group": "P4/mmm", "property": "magnetic ordering temperature, exchange couplings and magnons", "method": {"name": "r²SCAN linear response, with a classical Monte Carlo", "program": "The DFT code and UppASD 6.0.2"}, "notes": ["The spins are turned slightly, with all the electrons free to relax, and the energy is mapped on E = −Σ J e·e over pairs of unit vectors, so a positive J favours parallel spins.", "The Curie–Weiss temperature is much rougher than an ordering temperature, and can have the wrong sign where couplings compete.", "A coupling's neighbours are the number of such pairs that an atom of its first site has, on average.", "An element's sites are numbered as they come in the structure.", "The values leave out spin–orbit coupling.", "The remaining notes are on the crystal's structure and ground state.", "r²SCAN can give a metal moments that are too large, or that the real one lacks, and can choose the wrong order."], "caution": "Some of these results are doubtful; see the notes after them.", "values": {"neel_temperature_K": 229, "mean_field_temperature_K": 403, "curie_weiss_temperature_K": 288, "model_keeps_the_order": true, "magnon_bandwidth_meV": 684, "mean_spins_with_what_they_induce_μB": {"Ti1": 0.76, "Ti2": 0.89}, "chief_couplings": [{"pair": "Ti1–Ti1", "distance_Å": 2.82, "neighbours": 4, "spins": "parallel", "J_meV": 31.8}, {"pair": "Ti1–Ti1", "distance_Å": 3.98, "neighbours": 4, "spins": "parallel", "J_meV": -5.9}, {"pair": "Ti2–Ti2", "distance_Å": 2.82, "neighbours": 4, "spins": "parallel", "J_meV": 31.8}, {"pair": "Ti2–Ti2", "distance_Å": 3.98, "neighbours": 4, "spins": "parallel", "J_meV": -9.4}, {"pair": "Ti2–Ti2", "distance_Å": 4.0, "neighbours": 1, "spins": "opposed", "J_meV": -1.7}, {"pair": "Ti2–Ti2", "distance_Å": 4.89, "neighbours": 4, "spins": "opposed", "J_meV": 2.6}, {"pair": "Ti2–Ti2", "distance_Å": 5.64, "neighbours": 4, "spins": "opposed", "J_meV": -2.7}, {"pair": "Ti2–Ti2", "distance_Å": 5.64, "neighbours": 4, "spins": "parallel", "J_meV": 0.2}, {"pair": "Ti1–Ti2", "distance_Å": 3.86, "neighbours": 2, "spins": "opposed", "J_meV": -0.08}, {"pair": "Ti1–Ti2", "distance_Å": 4.78, "neighbours": 8, "spins": "opposed", "J_meV": -2.0}]}, "structure": {"cell": {"a": 2.817, "c": 11.719}, "sites": [["Ti", "1a", 0, 0, 0], ["Ti", "2g", 0, 0, 0.3293], ["Pt", "2h", 0.5, 0.5, 0.1657], ["Ga", "1d", 0.5, 0.5, 0.5]], "relaxed_in": "r²SCAN", "starting_structure": "a calculated one from the Alexandria database"}, "ground_state": {"method": "r²SCAN", "program": "dft", "energy_above_hull_meV_per_atom": 30, "magnetic_order": "antiferromagnetic", "kind_of_order_is_decided_in_this_method": false}, "notes_on_the_results": {"notes": ["In this calculation it is a metal.", "All of one atom's couplings add up to: Ti1 +106, Ti2 +103 meV. In such a sum each counts as positive where it favours this order. The model fades them out between 12 and 24 Å, and each sum is of the faded ones, though the chief couplings are given whole. In the model, parallel spins lie 15 meV per spin above this order, with the structure held.", "In the model this order is stable against every small turn, so no spiral, canting or other order lies lower.", "Moments this small change their size as they turn, which the model leaves out, so the temperatures may be wrong by a factor of two or more. Couplings that oppose this order cancel 42% of those that favour it. The Monte Carlo's figure is sensitive to errors in that share.", "The magnons are from linear spin-wave theory without anisotropy, and long waves travel at 28 km/s in the fastest direction and 21 in the slowest. But the long waves depend too much on distant couplings for that to be given as a value. The higher magnons would be broadened by the electrons' spin flips. The model holds these small moments at a fixed size, so its magnons may be far off.", "The response is on a k-mesh of 648 points, with a smearing of 0.1 eV.", "A metal's distant couplings converge slowly. In our test on 142 metals of up to 16 atoms, by the force theorem, a k-mesh 1.5 times as fine, with the couplings faded out by 36 Å, changed the mean-field temperature by a median 1%. It changed those stiffnesses and magnon speeds that we would give as values by a median 3%, and one in ten by over 14%, and it reversed the order's stability against small turns in 9 of the metals.", "The remaining notes are on the crystal's structure and ground state.", "The magnetic order is undecided, since the lowest states are too close to rank with confidence."]}, "run_times": {"this_property": ["r²SCAN single point (12 atoms, 98 k-points, spin-polarised, light settings): 13 s on 4 vCPUs (AMD EPYC).", "r²SCAN single point with exchange couplings (12 atoms, 648 k-points, spin-polarised): 21 min on 16 vCPUs (Intel Xeon).", "UppASD, classical Heisenberg Monte Carlo temperature scan with the model's ground state and spin waves (6 spins and 5,564 couplings per cell, supercells of some thousands of spins): 12 min on 4 vCPUs (AMD EPYC).", "Together these used 6.4 vCPU-hours."]}}